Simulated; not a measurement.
{"formula": "Pd(NO3)2", "space_group": "P2_1/c", "property": "barrier to an ion's migration", "of": {"ion": "Pd", "charge": 2, "mechanism": "interstitial", "path": "the easiest"}, "method": {"name": "r²SCAN+rVV10 in a supercell, on paths from nudged elastic bands in the learned potential PET-OMat", "program": "The DFT code, with UPET 0.3.1 and ASE 3.30 for the paths", "known_error": "For insulators' own interstitials we have compared only four barriers with measurements, and plain r²SCAN was 0.2 to 0.4 eV too low for F in three fluorites, and 0.06 for Ag in AgBr."}, "notes": ["Within one search, any second potential only recalculates the energies, with no atom moved, and its figures aren't given here.", "The remaining notes are on the crystal's structure and ground state.", "In our tests on compounds of Rh, Ir, Pd, Pt or Au with oxygen or a halogen, the gap in r²SCAN+rVV10 was typically 30 to 50% narrower than HSE06's, which may itself be too wide."], "values": {"barrier_eV": null}, "structure": {"cell": {"a": 4.61, "b": 5.93, "c": 8.138, "beta": 108.53}, "sites": [["Pd", "2a", 0, 0, 0], ["N", "4e", 0.2939, 0.1848, 0.328], ["O", "4e", 0.031, 0.1935, 0.2099], ["O", "4e", 0.3315, 0.1919, 0.9614], ["O", "4e", 0.5015, 0.0684, 0.3171]], "relaxed_in": "r²SCAN+rVV10", "starting_structure": "a calculated one from the Materials Project"}, "ground_state": {"method": "r²SCAN+rVV10", "program": "dft", "energy_above_hull_meV_per_atom": 0, "magnetic_order": "none"}, "notes_on_the_results": {"notes": ["No barrier is given, since with the charge of Pd as a simple ion, the supercell of one of the interstitial's forms has no gap left, so either that isn't its charge, a level of the interstitial's own is partly filled, or the supercell is too small.", "The search ran in the learned potential PET-OMat, in a supercell of 72 atoms that repeats every 10.1 Å, with the crystal's lattice held. The interstitial is made by adding Pd²⁺, against a uniform background charge.", "As the potential relaxes it in this supercell, without DFT, the interstitial can rest in several forms. The lowest turned up only along one of the paths, and is at (0.06, 0.60, 0.13), with 2 O at 1.92 to 2.09 Å and 1 N at 1.94 Å. Form A, which is 0.27 eV higher, is at (0.00, 0.00, 0.50), with 4 O at 2.25 to 2.45 Å, 4 more O at 2.71 to 2.81 Å, 2 N at 2.70 Å and 2 Pd at 3.01 Å. Form B, which is 0.41 eV higher, is at (0.71, 0.23, 0.14), with 4 O at 2.04 to 2.38 Å, 1 more O at 2.85 Å, 4 N at 2.85 to 3.10 Å and 1 Pd at 2.67 Å. Form C, which is 0.44 eV higher, is at (0.26, 0.65, 0.23), with 2 O at 2.02 Å, 2 more O at 2.65 to 2.72 Å, 3 N at 2.67 to 2.96 Å and 2 Pd at 2.76 to 3.17 Å. Form D, which is 0.45 eV higher, is at (0.62, 0.25, 0.26), with 1 N at 2.00 Å and 4 O at 2.13 to 2.40 Å.", "Energies are counted from the interstitial's lowest form, and the potential's values, in the same supercell, are in brackets. Those values, all of the potential's other figures below and the lengths of the hops come from structures that the potential relaxed and DFT didn't. The interstitial's hop calculated in r²SCAN+rVV10 is one from form C to form C, of 3.92 Å, with its saddle at 0.20 eV (0.62).", "The potential's own energies, on structures that it relaxed and DFT didn't, give 0.61 eV in this supercell. Taken as they stand, DFT's give a path along b at 0.20 eV. That figure fails a check, so it may be far off, and doesn't count as a value."]}, "run_times": {"this_property": ["The learned potential PET-MAD, relaxations and nudged elastic bands for an interstitial's hops, then single points of the smaller cell in PET-OMat (73 atoms, at least 16 paths, minima and saddles relaxed again with 289 atoms): 4.7 h on 16 vCPUs (AMD EPYC).", "The learned potential PET-OMat, relaxations and nudged elastic bands for an interstitial's hops, then single points of the smaller cell in PET-MAD (73 atoms, at least 21 paths, minima and saddles relaxed again with 289 atoms): 2.2 h on 16 vCPUs (AMD EPYC).", "The learned potential PET-OMat, finite-difference Hessian to precondition DFT's steps, 2 runs (73 atoms): 36 to 38 s each on 4 vCPUs (Intel Xeon).", "r²SCAN+rVV10 single point, 6 runs (73 atoms, 1 k-point, spin-polarised, charged cell): 8 to 20 s each on 16 vCPUs, summing to 87 s.", "Together these used 111 vCPU-hours."]}}